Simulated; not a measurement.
{"formula": "Pd8In2Se", "space_group": "Immm", "property": "relaxed structure and formation energy", "method": {"name": "r²SCAN", "program": "dft", "known_error": "On alloys and other crystals with few anions or none in our tests, it missed measured formation enthalpies by 0.05 eV per atom and volumes by 1.5% on average. Its competing phases and elements may have used any of our builds. Put on one zero, their energies agreed within 0.13 meV per atom in nine of ten, but about one magnetic run in fifty ended in another state."}, "notes": ["A learned potential took the relaxation's first steps, and DFT finished it. No distortion of lower symmetry was looked for, except any that an order of spins or orbitals brings, so the crystal may be unstable against one.", "The hull is built from a list of measured and predicted phases of these elements, in the same method. Most of those were relaxed by a learned potential and then loosely by DFT, which in a few left the potential's cell as it was.", "In our tests the cohesive energies of 22 transition metals missed by 0.4 eV per atom on average, and a compound carries its elements' errors in proportion.", "The states at the Fermi level are averaged over about 0.1 eV.", "A label such as Pd1 counts that element's sites, in the structure's order."], "values": {"formation_energy_eV_per_atom": -0.392, "energy_above_hull_meV_per_atom": 56, "cohesive_energy_eV_per_atom": 4.04, "band_gap_eV": 0.0, "states_at_fermi_level_per_eV_per_atom": 0.42, "unenhanced_sommerfeld_coefficient_mJ_per_K2_per_mol_of_atoms": 0.98, "density_g_per_cm3": 10.64, "volume_Å3_per_atom": 16.45, "magnetic_order": "none", "dimensions_of_bonding": 3, "is_polar": false, "nearest_neighbours_Å": {"Pd–Se": 2.42, "Pd–In": 2.75, "Pd–Pd": 2.77}, "neighbours": {"Pd1": "2 Se at 2.71 Å, 8 Pd at 2.86 to 2.99 Å and 2 In at 2.89 Å", "Pd2": "8 Pd (2 at 2.77, 4 at 2.81 and 2 at 2.92 Å) and 4 In (2 at 2.87 and 2 at 2.92 Å) [anticuboctahedron]", "Pd3": "1 Se at 2.42 Å, 3 In (2 at 2.75 and 1 at 2.85 Å) and 7 Pd at 2.77 to 2.99 Å", "In": "12 Pd at 2.75 to 2.92 Å [anticuboctahedron]", "Se": "8 Pd (4 at 2.42 and 4 at 2.71 Å)"}, "lowest_mixture_of_other_formulas": [{"formula": "Pd5InSe", "space_group": "P4/mmm", "share_of_atoms": 0.636, "formation_energy_eV_per_atom": -0.411, "structure_is_from": "the Materials Project"}, {"formula": "Pd3In", "space_group": "I4/mmm", "share_of_atoms": 0.364, "formation_energy_eV_per_atom": -0.503, "structure_is_from": "the Materials Project"}], "energy_above_that_mixture_meV_per_atom": 52}, "structure": {"cell": {"a": 4.598, "b": 5.733, "c": 13.728}, "sites": [["Pd", "4g", 0, 0.249, 0], ["Pd", "4i", 0, 0, 0.1859], ["Pd", "8l", 0, 0.2423, 0.3602], ["In", "4j", 0.5, 0, 0.3176], ["Se", "2b", 0, 0.5, 0.5]], "relaxed_in": "r²SCAN", "before_relaxation": {"source": "a calculated one from the Alexandria database", "space_group": "Immm", "cell": {"a": 4.64, "b": 5.778, "c": 13.875}, "sites": [["Pd", "4g", 0, 0.2488, 0], ["Pd", "4i", 0, 0, 0.1858], ["Pd", "8l", 0, 0.2418, 0.361], ["In", "4j", 0.5, 0, 0.3169], ["Se", "2b", 0, 0.5, 0.5]]}}, "notes_on_the_results": {"notes": ["The formation energy is relative to fcc Pd (ferromagnetic in r²SCAN, unlike the real metal; the moments lower that metal by about 10 meV per Pd atom), tetragonal In and trigonal Se.", "The crystal lies 56 meV per atom above another structure of this formula, one from the Materials Project in space group P4/mmm. That structure has a formation energy of −0.448 eV per atom and 16.3 Å³ per atom, and is listed with 11 atoms in its primitive cell. On its own mesh of k-points, that structure's gap is zero in r²SCAN. The Materials Project or the COD lists a sample in that space group.", "No lower state came from starting with parallel spins."]}, "run_times": {"relaxation_and_ground_state": ["The learned potential PET-MAD, first guess at the structure, which DFT may not use (11 atoms): 11 s on 4 vCPUs (AMD EPYC).", "r²SCAN single point, 5 runs (11 atoms): from 16 s (48 k-points, spin-polarised) to 55 s (480 k-points) on 4 vCPUs (Intel Xeon), summing to 2.7 min.", "r²SCAN relaxation, 2 runs (11 atoms): 9 s (480 k-points, 4 steps) and 13 s (240 k-points, 5 steps) on 16 vCPUs.", "r²SCAN single point with band energies (11 atoms, 240 k-points, bands at 220 k-points): 14 s on 16 vCPUs (Intel Xeon).", "Together these used 21 vCPU-minutes."]}}